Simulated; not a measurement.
{"property": "adsorption energy", "adsorbate": "Hf(OEt)4", "adsorbate_name": "tetraethoxohafnium", "adsorbate_formula": "C8H20HfO4", "surface": "bare Cu(111)", "series": ["Adsorption of compounds of Hf on bare Cu(111), changing the ligands", "Adsorption of the compounds M(OEt)4 on bare Cu(111), changing the central atom M", "Adsorption of Hf(OEt)4 on the close-packed faces of bare metals, changing the metal", "Adsorption of Hf(OEt)4 on the metals, nitrides and oxides that meet in selective deposition, changing the surface"], "definition": "The energy of the slab with one adsorbate, less those of the relaxed clean slab and the free adsorbate, so that a negative one means binding. It has no zero-point, thermal or spin–orbit term.", "method": "Plane-wave PAW DFT, with a dipole correction and Gaussian smearing of 0.2 eV, extrapolated to none. r²SCAN+rVV10 relaxed the slabs at a cutoff of 570 eV with a shifted 2×2 mesh, and their energies are single points with a shifted 3×3 mesh. rev-vdW-DF2 and vdW-DF2 each relaxed the lowest structure and its references again, with no search of its own (so a looser form may be lower in it) and with the slab scaled to its own lattice, at 510 eV (570 for vdW-DF2). The free adsorbate is in a box, at Γ with 0.01 eV of smearing, relaxed from a conformer that the learned potential OrbMol chose. The DFT code's cutoffs are the middle of a smooth edge, and its single points have its search for lower electronic states. The slab's runs have no spin.", "slab": "The slab was cut from the bulk crystal, with 4 atomic layers. The lowest 2 are held at the bulk's places. Its pattern was then repeated in a wider cell. Its cell has 108 Cu, and one adsorbate on one side, which is 0.67 per nm².", "search": "The learned potential PET-MAD with D3 and another learned potential proposed poses from 240 starts and 48 further moves. DFT took a few steps in 10 trials, and went on to relax 4. The search was for the whole molecule, and didn't look for its reactions, whose products may lie much lower. Starts were put in contact, so a barrier may lie between the gas and a structure here.", "known_errors": "Against 16 measured energies of NH₃ and small organic molecules on Cu, Ag, Au and Pt, r²SCAN+rVV10 failed our check. It missed them by 0.22 eV on average (31% of their mean), always binding too strongly, and changes between like cases by 0.22 eV (42%). The other methods' errors in the energies were 11% in rev-vdW-DF2, 34% in vdW-DF2 and 55% in RPBE (4 cases). None of those adsorbates had Hf. Against the RPA on its own structures, on Cu, Ru, Mo and TiN, r²SCAN+rVV10 bound molecules more strongly by 0.42 eV on average (44%, in 38 cases), and atoms and radicals by 0.45 eV (12%, in 17). rev-vdW-DF2 did so by 21% and 13%. In 70 random cases, two searches that were at least as thorough as this one differed by over 0.05 eV in five (by up to 1.2 eV, or about 50%), and in a sixth only one of them found a minimum with the molecule whole. So a lower structure is missed in a few per cent or more. In 25 cases, 1.3 to 2 times the area moved the energy by 0.02 eV on average (1%), and 0.19 at most. On ten metallic faces two more held layers moved CO's and O's energies by 0.06 eV on average (2%), and by 0.13 at most.", "notes": ["The energies count from a single molecule, but its vapour can be largely dimers or larger clusters, from which it would bind less strongly."], "adsorption_energy_eV": {"r²SCAN+rVV10": -1.85, "rev-vdW-DF2": -1.3, "vdW-DF2": -0.8}, "agreement": "The 3 functionals agree on the sign. They span 1.05 eV, or 57% of r²SCAN+rVV10's value.", "log10_of_the_desorption_rate_per_s": {"about": "Only an estimate, which takes the binding energy for the barrier. Its prefactor of 1e16 per second is assumed, and could be off by two or three powers of ten. Each 0.1 eV of error in the energy is about another, and r²SCAN+rVV10 mostly binds too strongly, so the true rate is probably higher, and may lie outside the range. A reaction may come first.", "150 °C": {"r²SCAN+rVV10": -6, "range_over_the_functionals": [-6, 6]}, "300 °C": {"r²SCAN+rVV10": 0, "range_over_the_functionals": [0, 9]}}, "in_r²SCAN+rVV10": {"geometry": {"about": "A bond here is a distance within 0.4 Å of the sum of two covalent radii, or 0.3 Å with H.", "binding": "Its Hf is bonded to 2 Cu of the surface; 2 of its O are each bonded to 1 Cu of the surface.", "bonds_to_the_surface": {"adsorbate Hf (which had bonds to 4 O) to surface Cu": {"ang": [2.88, 3.02], "bond_index_ICOBI": [0.22, 0.16]}, "adsorbate O (which had bonds to 1 C and 1 Hf) to surface Cu": {"ang": [2.01, 2.02], "bond_index_ICOBI": [0.16, 0.16]}}, "height_of_its_lowest_O_over_the_outermost_Cu_ang": 2.12, "its_most_changed_bonds_free_and_adsorbed_ang": {"Hf–O": [[1.918, 2.067], [1.915, 2.064], [1.922, 1.9], [1.922, 1.929]], "C–O": [[1.397, 1.429], [1.398, 1.428], [1.397, 1.417], [1.398, 1.409]]}, "largest_move_in_the_slab_but_for_H_ang": {"Cu": 0.14}, "shortest_distance_to_its_periodic_images_ang": 3.84}, "parts_of_the_energy_eV": {"straining_the_slab": 0.13, "straining_the_adsorbate": 1.38, "between_its_periodic_images_without_the_slab": -0.02, "joining_the_two_in_those_shapes": -3.34}, "rVV10's_term_within_the_whole_eV": -1.07, "bader_charges_e": {"net_on_the_adsorbate's_atoms": -0.08, "at_its_closest_bonds_before_and_after": {"adsorbate Hf (which had bonds to 4 O)": [2.65, 2.54], "adsorbate O (which had bonds to 1 C and 1 Hf)": [-1.28, -1.22], "surface Cu": [-0.03, -0.23]}}, "dipole_of_the_free_adsorbate_debye": 0.96, "work_function_clean_and_covered_eV": [4.94, 4.26], "d_band_centre_of_the_clean_site_from_the_fermi_level_eV": {"Cu": -2.6}, "other_relaxed_structures": [{"binding": "Its Hf is bonded to 2 Cu of the surface; 1 of its O is bonded to 1 Cu of the surface; 1 of its O is bonded to 2 Cu of the surface.", "closest_bonds": ["adsorbate Hf (which had bonds to 4 O) to surface Cu, 2.69 Å", "adsorbate O (which had bonds to 1 C and 1 Hf) to surface Cu, 2.02 Å"], "energy_from_the_same_zero_eV": -1.83}, {"binding": "2 of its O are each bonded to 1 Cu of the surface.", "closest_bonds": ["adsorbate O (which had bonds to 1 C and 1 Hf) to surface Cu, 2.19 Å", "adsorbate O (which had bonds to 1 C and 1 Hf) to surface Cu, 2.21 Å"], "energy_from_the_same_zero_eV": -1.64}], "structure": {"about": "In Å, from the slab's nearest atom, with z along the outward normal.", "cell_ang": [[13.081, 0.0, 0.0], [-6.541, 11.329, 0.0], [0.0, 0.0, 30.0]], "adsorbate": ["Hf -2.19 -0.19 2.45", "C -3.52 -3.85 3.55", "C -2.13 -3.26 3.47", "O -2.18 -1.86 3.36", "H -3.46 -4.94 3.61", "H -4.05 -3.48 4.43", "H -4.10 -3.59 2.66", "H -1.55 -3.51 4.37", "H -1.59 -3.67 2.60", "C -6.12 -0.68 3.21", "C -5.26 0.51 2.87", "O -4.18 0.14 2.01", "H -5.53 -1.46 3.71", "H -6.56 -1.12 2.30", "H -6.94 -0.38 3.87", "H -4.83 0.96 3.78", "H -5.85 1.29 2.36", "C -2.98 3.41 3.63", "C -1.77 2.52 3.86", "O -2.13 1.15 3.84", "H -3.44 3.19 2.66", "H -3.73 3.25 4.41", "H -2.69 4.46 3.63", "H -1.31 2.74 4.83", "H -1.02 2.72 3.08", "C 1.52 -1.09 3.20", "C 0.90 0.26 2.90", "O -0.20 0.13 1.99", "H 0.78 -1.77 3.62", "H 1.92 -1.54 2.28", "H 2.35 -0.98 3.90", "H 0.53 0.72 3.82", "H 1.64 0.93 2.45"], "nearest_atoms_of_the_slab": ["Cu 0.00 0.00 0.00", "Cu -4.35 0.00 0.01", "Cu -6.55 -1.26 -0.15", "Cu 2.20 -1.27 -0.15", "Cu -6.56 1.28 -0.15", "Cu 2.21 1.28 -0.15", "Cu -2.17 -3.78 -0.13", "Cu -2.18 -1.28 -0.21", "Cu -4.35 -2.54 -0.14", "Cu -4.35 2.56 -0.15", "Cu -2.18 1.28 -0.20", "Cu -2.17 3.78 -0.13", "Cu -4.36 -5.04 -0.13", "Cu 0.01 2.55 -0.14", "Cu 0.01 -2.54 -0.14", "Cu 2.19 -3.78 -0.14", "Cu 0.00 -5.04 -0.13", "Cu -8.72 0.01 -0.14", "Cu -4.36 5.05 -0.13", "Cu -8.71 -2.52 -0.13", "Cu -6.54 3.79 -0.13", "Cu -6.54 -3.78 -0.14", "Cu -2.18 -6.29 -0.13", "Cu 2.19 3.79 -0.13"]}}, "as_the_other_functionals_relaxed_it": {"rev-vdW-DF2": {"lattice_longer_by_percent": 1.3, "bond_from_its_Hf_to_Cu_ang": 2.94}, "vdW-DF2": {"lattice_longer_by_percent": 5.4, "bond_from_its_Hf_to_Cu_ang": 3.1}}, "orbital_levels_from_the_vacuum_eV": {"about": "An empty level within 1.2 eV of the vacuum is left out.", "r²SCAN+rVV10": {"free_adsorbate": {"highest_filled": -6.16}}}, "runs_below": "They are those on the slab with its adsorbate, and any that ran out of memory. The references' had like inputs, and are left out with their warnings. The first steps were stopped after six on purpose, which the DFT code can call a failure.", "run_times": ["relaxations with a learned potential, and not DFT (141 atoms): 53 s on one shared H100.", "search for poses with the learned potential PET-MAD-S 1.6.0 and D3 (141 atoms): 3,282 s on 16 vCPUs (AMD EPYC).", "run in the DFT code that needed more memory, 9 runs: 169 to 384 s each on 8 vCPUs (AMD EPYC).", "r²SCAN+rVV10 first steps from several poses in the DFT code, 3 runs (141 atoms): 1,111 to 1,883 s each on 16 vCPUs (AMD EPYC).", "r²SCAN+rVV10 relaxation, 4 runs (141 atoms): 163 to 1,121 s each on 16 vCPUs (AMD EPYC).", "run in the DFT code that needed more memory: 999 s on 16 vCPUs (AMD EPYC).", "r²SCAN+rVV10 single point (141 atoms): 961 s on 32 vCPUs (AMD EPYC).", "r²SCAN+rVV10 single point, 3 runs (141 atoms): 674 to 807 s each on 16 vCPUs (AMD EPYC).", "rev-vdW-DF2 relaxation (141 atoms): 1,142 s on 16 vCPUs (AMD EPYC).", "rev-vdW-DF2 single point (141 atoms): 150 s on 32 vCPUs (AMD EPYC).", "vdW-DF2 relaxation (141 atoms): 2,062 s on 16 vCPUs (AMD EPYC).", "vdW-DF2 single point (141 atoms): 225 s on 32 vCPUs (Intel Xeon)."]}